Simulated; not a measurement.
{"material": "Co(0001) on SiO₂(001) (α-cristobalite structure)", "family": "metal films on oxides and halides", "design": {"metal": "Co(0001)", "substrate": "cristobalite-SiO2(001)"}, "interface": "Co(0001) on SiO₂(001) (α-cristobalite structure)", "metal_structure": "hcp", "model": "A clean film on a clean face, at 0 K. It is strained to a common cell with at least six of its atoms to a layer, and never to a smaller one or a multiple of that, even where the two lattices match, so it usually meets the face at many different sites. The work of adhesion is the work to part them, or twice the metal's surface energy if that is less. The contact angle follows from it by the Young–Dupré equation.", "method": "r²SCAN+rVV10 with PAW at 450 eV, in the DFT code. The learned potential PET-MAD searched for the face's reconstruction and the film's placing, and DFT relaxed the lowest that it found, with the ceramic's lower half held and the film's outer layers rigid. There is no dipole correction. The ceramic's surface energy is that of the lowest reconstruction that PET-MAD found in short searches of the face's smallest cell and of larger ones, by r²SCAN+rVV10, with its own PAW datasets and a smooth cutoff centred on 540 eV. It was relaxed on the slab's top, and the underside's share was taken off, so that the value is for a slab with it on both faces. A longer search might lower it. Each material's crystal, the ceramic's surface energy, the metal's and an insulator's band edges were calculated once beforehand, and aren't among this design's timed runs. The crystals and edges are from the DFT code, and a surface energy whose method isn't given above is from the DFT code.", "check_against_measurements": {"summary": "The work of adhesion was compared with published wetting, mostly read at second hand (Harding 1970, Ogino 1973, Li 1992, Gladkikh 2015, and others). Nearly all is of liquid drops, whose works were divided by 0.78, the median ratio of the liquids' measured tensions to the calculated surface energies. On 46 pairs, changes were 0.73 J/m² off, against 0.84 for predicting none, but changes of substrate alone were no better than predicting none, and Fe, Co and Ni on silica came out about 1 J/m² too low. So the least change is supported only for a change of metal. A single contact angle, fitted to all pairs, does better, at 0.60. Pairs that reacted in the laboratory were left out, though some are allowed here, such as Ti on MgO. The angle was not scored, and the height and the barrier are unchecked. Three pairs that were found later, on Y₂O₃ and BaTiO₃, were missed by 0.4 to 0.6 J/m², and leave those figures nearly as they are. Only 16 of the listed crystals were compared, so the rest are unchecked, as are films of Sb, Bi and compounds.", "properties": {"work of adhesion": {"bar": "missed, with an error in a change of 0.73 J/m² where at most 0.45 was allowed, and 73% of signs right where 80% were needed", "least_change_taken_as_resolved": "0.8 J/m²"}}, "failed": {"a work of adhesion's change between two substrates": "an error in a change of 0.68 J/m², against a bar of 0.45 and 0.60 for predicting no change"}}, "warnings": ["The pair was screened for reactions by a potential with no spin, which can miss this metal's."], "caution": "Some of these results are doubtful; see the notes after them.", "work_of_adhesion_J_per_m2": null, "work_to_part_J_per_m2": null, "work_to_part_before_sides_relax_J_per_m2": null, "work_to_part_by_PET_MAD_J_per_m2": null, "given_back_as_sides_relax_J_per_m2": null, "contact_angle_degrees": null, "metal_surface_energy_J_per_m2": 2.55, "ceramic_surface_energy_mean_of_both_faces_J_per_m2": 0.92, "first_layer_above_highest_ceramic_atom_angstrom": 1.55, "first_layer_to_nearest_ceramic_atom": {"Co–O": {"least_angstrom": 1.94, "mean_angstrom": 2.38, "film_atoms": 14, "film_atoms_near_the_least": 7, "near_means_within_angstrom": 0.35}, "Co–Si": {"least_angstrom": 2.26, "mean_angstrom": 2.8, "film_atoms": 14, "film_atoms_near_the_least": 5, "near_means_within_angstrom": 0.35}}, "in_the_top_angstrom_of_a_cell_of_the_bare_face": "2 O and 1 Si, for the reconstruction under the film", "area_angstrom2": 71.9, "film_principal_strains": [0.0305, -0.0521], "angle_as_laid_between_film_shortest_in_plane_bond_and_face_shortest_repeat_degrees": 0.0, "k_mesh": [5, 2, 1], "electron_barrier_with_HSE06_edges_eV": 3.42, "ceramic_HSE06_gap_on_its_mesh_eV": 7.63, "barrier_range_over_the_middle_atoms_eV": 0.21, "barrier_definition": "The bulk's HSE06 conduction edge, lined up on the electrostatic potential at the slab's middle atoms, less the slab's r²SCAN+rVV10 Fermi level. The range is the span of those atoms' line-ups. That span is between single sites of a thin, relaxed slab, and isn't the mean's error. In 173 test designs the innermost atoms alone moved the mean by at most about 0.25 eV.", "bulk_HSE06_and_r2SCAN_edges_seconds_on_16_CPUs": 22, "crystals": ["SiO₂ is indexed in P41212, with a = 4.897 Å, c = 6.746 Å, as DFT relaxed it. It started from the Crystallography Open Database's entry 9009686, which PET-MAD relaxed first."], "structure_relaxed_by_PET_MAD": {"cell_angstrom": [[4.897, 0.0, 0.0], [0.0, 14.691, 0.0], [0.0, 0.0, 31.147]], "elements": ["O", "O", "O", "Si", "Si", "Si", "O", "O", "O", "O", "O", "O", "Si", "Si", "Si", "O", "O", "O", "O", "O", "O", "Si", "Si", "Si", "O", "O", "O", "O", "O", "O", "Si", "Si", "Si", "O", "O", "O", "O", "O", "O", "Si", "Si", "Si", "O", "O", "O", "O", "O", "O", "Si", "Si", "Si", "O", "O", "O", "O", "O", "O", "Si", "Si", "Si", "O", "O", "O", "O", "O", "O", "Si", "Si", "Si", "O", "O", "O", "Co", "Co", "Co", "Co", "Co", "Co", "Co", "Co", "Co", "Co", "Co", "Co", "Co", "Co", "Co", "Co", "Co", "Co", "Co", "Co", "Co", "Co", "Co", "Co", "Co", "Co", "Co", "Co", "Co", "Co", "Co", "Co", "Co", "Co", "Co", "Co", "Co", "Co", "Co", "Co", "Co", "Co", "Co", "Co", "Co", "Co", "Co", "Co", "Co", "Co", "Co", "Co", "Co", "Co", "Co", "Co"], "positions_angstrom": [[1.147, 1.602, 5.5], [1.147, 6.499, 5.5], [1.147, 11.396, 5.5], [1.541, 2.886, 6.191], [1.541, 7.783, 6.191], [1.541, 12.68, 6.191], [3.012, 3.51, 6.319], [3.012, 8.407, 6.319], [3.012, 13.304, 6.319], [0.602, 3.776, 7.143], [0.602, 8.673, 7.143], [0.602, 13.57, 7.143], [3.949, 3.969, 7.555], [3.949, 8.866, 7.555], [3.949, 13.763, 7.555], [3.718, 0.605, 7.981], [3.718, 5.502, 7.981], [3.718, 10.399, 7.981], [3.603, 3.058, 8.854], [3.603, 7.955, 8.854], [3.603, 12.852, 8.854], [3.369, 1.516, 9.265], [3.369, 6.412, 9.265], [3.369, 11.31, 9.265], [1.819, 1.313, 9.672], [1.819, 6.21, 9.672], [1.819, 11.106, 9.672], [4.269, 1.137, 10.552], [4.269, 6.034, 10.552], [4.269, 10.931, 10.552], [0.919, 0.921, 10.955], [0.919, 5.818, 10.955], [0.919, 10.715, 10.955], [1.147, 4.272, 11.356], [1.147, 9.169, 11.356], [1.147, 14.066, 11.356], [1.272, 1.834, 12.247], [1.291, 6.72, 12.245], [1.277, 11.61, 12.247], [1.492, 3.379, 12.662], [1.478, 8.27, 12.653], [1.52, 13.154, 12.636], [3.013, 3.57, 13.175], [3.007, 8.556, 13.074], [3.069, 13.325, 13.055], [0.577, 3.811, 13.92], [0.549, 8.599, 13.939], [0.624, 13.536, 13.926], [3.956, 3.939, 14.43], [3.914, 8.862, 14.365], [3.973, 13.729, 14.325], [3.694, 0.585, 14.692], [3.658, 5.441, 14.94], [3.764, 10.393, 14.854], [3.775, 2.972, 15.721], [3.441, 7.946, 15.608], [3.636, 12.854, 15.646], [3.476, 1.425, 16.048], [3.218, 6.441, 16.119], [3.383, 11.333, 16.103], [1.947, 1.322, 16.548], [1.688, 6.174, 16.57], [1.841, 11.147, 16.542], [4.423, 0.8, 17.218], [4.13, 6.251, 17.461], [4.294, 10.958, 17.419], [1.04, 0.93, 17.83], [0.802, 5.97, 17.925], [0.988, 10.675, 17.849], [0.854, 4.313, 18.356], [1.198, 9.048, 18.119], [1.557, 14.066, 18.367], [6.729, 15.342, 19.888], [5.319, 27.927, 19.698], [7.032, 19.448, 19.78], [5.688, 17.38, 19.511], [4.246, 15.348, 19.821], [7.754, 27.928, 19.729], [7.352, 23.686, 19.659], [6.074, 21.603, 19.856], [4.578, 19.382, 19.869], [8.109, 17.388, 19.817], [6.4, 25.868, 19.891], [4.976, 23.65, 19.716], [8.528, 21.563, 19.664], [8.842, 25.837, 19.631], [6.885, 16.717, 21.689], [5.448, 14.579, 21.732], [7.286, 20.901, 21.693], [5.836, 18.788, 21.768], [4.475, 16.718, 21.673], [7.952, 14.584, 21.744], [7.628, 25.076, 21.678], [6.196, 23.029, 21.727], [4.792, 20.896, 21.711], [8.249, 18.785, 21.709], [6.547, 27.234, 21.742], [5.106, 25.074, 21.686], [8.61, 22.967, 21.571], [8.97, 27.165, 21.569], [6.734, 15.298, 23.643], [5.334, 27.89, 23.643], [7.083, 19.495, 23.643], [5.684, 17.396, 23.643], [4.285, 15.298, 23.643], [7.783, 27.89, 23.643], [7.433, 23.692, 23.643], [6.034, 21.594, 23.643], [4.635, 19.495, 23.643], [8.133, 17.396, 23.643], [6.384, 25.791, 23.643], [4.985, 23.692, 23.643], [8.483, 21.594, 23.643], [8.832, 25.791, 23.643], [6.85, 16.697, 25.647], [5.451, 14.598, 25.647], [7.2, 20.894, 25.647], [5.801, 18.796, 25.647], [4.402, 16.697, 25.647], [7.9, 14.598, 25.647], [7.55, 25.092, 25.647], [6.151, 22.993, 25.647], [4.752, 20.894, 25.647], [8.249, 18.796, 25.647], [6.5, 27.19, 25.647], [5.101, 25.092, 25.647], [8.599, 22.993, 25.647], [8.949, 27.19, 25.647]]}, "structure_relaxed_by_DFT": {"cell_angstrom": [[4.897, 0.0, 0.0], [0.0, 14.691, 0.0], [0.0, 0.0, 31.147]], "elements": ["O", "O", "O", "Si", "Si", "Si", "O", "O", "O", "O", "O", "O", "Si", "Si", "Si", "O", "O", "O", "O", "O", "O", "Si", "Si", "Si", "O", "O", "O", "O", "O", "O", "Si", "Si", "Si", "O", "O", "O", "O", "O", "O", "Si", "Si", "Si", "O", "O", "O", "O", "O", "O", "Si", "Si", "Si", "O", "O", "O", "O", "O", "O", "Si", "Si", "Si", "O", "O", "O", "O", "O", "O", "Si", "Si", "Si", "O", "O", "O", "Co", "Co", "Co", "Co", "Co", "Co", "Co", "Co", "Co", "Co", "Co", "Co", "Co", "Co", "Co", "Co", "Co", "Co", "Co", "Co", "Co", "Co", "Co", "Co", "Co", "Co", "Co", "Co", "Co", "Co", "Co", "Co", "Co", "Co", "Co", "Co", "Co", "Co", "Co", "Co", "Co", "Co", "Co", "Co", "Co", "Co", "Co", "Co", "Co", "Co", "Co", "Co", "Co", "Co", "Co", "Co"], "positions_angstrom": [[1.147, 1.602, 5.5], [1.147, 6.499, 5.5], [1.147, 11.396, 5.5], [1.541, 2.886, 6.191], [1.541, 7.783, 6.191], [1.541, 12.68, 6.191], [3.012, 3.51, 6.319], [3.012, 8.407, 6.319], [3.012, 13.304, 6.319], [0.602, 3.776, 7.143], [0.602, 8.673, 7.143], [0.602, 13.57, 7.143], [3.949, 3.969, 7.555], [3.949, 8.866, 7.555], [3.949, 13.763, 7.555], [3.718, 0.605, 7.981], [3.718, 5.502, 7.981], [3.718, 10.399, 7.981], [3.603, 3.058, 8.854], [3.603, 7.955, 8.854], [3.603, 12.852, 8.854], [3.369, 1.516, 9.265], [3.369, 6.412, 9.265], [3.369, 11.31, 9.265], [1.819, 1.313, 9.672], [1.819, 6.21, 9.672], [1.819, 11.106, 9.672], [4.269, 1.137, 10.552], [4.269, 6.034, 10.552], [4.269, 10.931, 10.552], [0.919, 0.921, 10.955], [0.919, 5.818, 10.955], [0.919, 10.715, 10.955], [1.147, 4.272, 11.356], [1.147, 9.169, 11.356], [1.147, 14.066, 11.356], [1.29, 1.828, 12.238], [1.301, 6.719, 12.236], [1.261, 11.616, 12.245], [1.558, 3.37, 12.634], [1.52, 8.265, 12.641], [1.493, 13.159, 12.656], [3.114, 3.535, 13.037], [3.069, 8.512, 13.014], [3.038, 13.328, 13.08], [0.674, 3.808, 13.907], [0.61, 8.614, 13.929], [0.584, 13.552, 13.932], [4.019, 3.968, 14.31], [3.958, 8.859, 14.317], [3.933, 13.722, 14.365], [3.636, 0.577, 14.728], [3.692, 5.501, 14.683], [3.762, 10.401, 14.74], [3.757, 3.048, 15.609], [3.498, 7.947, 15.566], [3.611, 12.81, 15.663], [3.416, 1.526, 16.014], [3.305, 6.399, 15.97], [3.419, 11.254, 16.07], [1.875, 1.514, 16.488], [1.787, 6.099, 16.424], [1.906, 10.973, 16.548], [4.353, 0.987, 17.224], [4.25, 6.06, 17.226], [4.374, 10.824, 17.307], [1.001, 1.039, 17.77], [0.884, 5.815, 17.752], [1.017, 10.536, 17.852], [0.971, 4.236, 18.252], [1.194, 8.911, 18.205], [1.518, 14.197, 18.176], [6.807, 15.368, 19.906], [5.359, 27.992, 19.535], [7.155, 19.577, 19.772], [5.764, 17.411, 19.58], [4.304, 15.397, 19.901], [7.828, 27.987, 19.79], [7.419, 23.8, 19.752], [6.093, 21.7, 19.701], [4.656, 19.528, 19.866], [8.182, 17.465, 19.933], [6.359, 25.95, 19.948], [4.947, 23.793, 19.886], [8.533, 21.664, 19.842], [8.828, 25.892, 19.765], [7.012, 16.74, 21.832], [5.605, 14.602, 21.763], [7.349, 20.94, 21.76], [5.986, 18.824, 21.748], [4.615, 16.766, 21.782], [8.082, 14.636, 21.819], [7.735, 25.123, 21.764], [6.332, 23.052, 21.768], [4.947, 20.959, 21.754], [8.425, 18.866, 21.824], [6.743, 27.257, 21.83], [5.268, 25.132, 21.864], [8.75, 23.024, 21.804], [9.186, 27.231, 21.733], [6.74, 15.4, 23.842], [5.341, 27.992, 23.842], [7.09, 19.597, 23.842], [5.691, 17.498, 23.842], [4.292, 15.4, 23.842], [7.79, 27.992, 23.842], [7.44, 23.794, 23.842], [6.041, 21.696, 23.842], [4.642, 19.597, 23.842], [8.14, 17.498, 23.842], [6.391, 25.893, 23.842], [4.992, 23.794, 23.842], [8.489, 21.696, 23.842], [8.839, 25.893, 23.842], [6.857, 16.799, 25.846], [5.458, 14.7, 25.846], [7.207, 20.996, 25.846], [5.808, 18.898, 25.846], [4.408, 16.799, 25.846], [7.906, 14.7, 25.846], [7.556, 25.194, 25.846], [6.157, 23.095, 25.846], [4.758, 20.996, 25.846], [8.256, 18.898, 25.846], [6.507, 27.292, 25.846], [5.108, 25.194, 25.846], [8.606, 23.095, 25.846], [8.956, 27.292, 25.846]]}, "notes_on_the_results": {"warnings": ["The film wasn't laid on the reconstruction whose surface energy is given, but on a costlier one. On the lower one its height, its structure and any barrier could differ a good deal."], "why_null": "Values of work_of_adhesion_J_per_m2, work_to_part_J_per_m2, work_to_part_before_sides_relax_J_per_m2, work_to_part_by_PET_MAD_J_per_m2, given_back_as_sides_relax_J_per_m2 and contact_angle_degrees that aren't known to be sound are left out."}, "run_times": ["search of a film's placings with PET-MAD (128 atoms): 142 s on 16 vCPUs (AMD EPYC).", "r²SCAN+rVV10 relaxation of a slab (128 atoms): 1,322 s on 60 vCPUs (Intel Xeon).", "r²SCAN+rVV10 relaxation of a slab, 4 runs (56 to 72 atoms): 30 to 1,916 s each on 16 vCPUs (AMD EPYC).", "r²SCAN+rVV10 levels of a slab (128 atoms): 105 s on 60 vCPUs (AMD EPYC)."]}